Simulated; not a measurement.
{"formula": "Ti4Sn(PO4)6", "space_group": "R-3", "property": "relaxed structure and formation energy", "method": {"name": "r²SCAN", "program": "dft", "known_error": "On oxides and halides in our tests, it missed measured formation enthalpies by 0.07 eV per atom and volumes by 1% on average. Its competing phases and elements may have used any of our builds. Put on one zero, their energies agreed within 0.13 meV per atom in nine of ten, but about one magnetic run in fifty ended in another state."}, "notes": ["A learned potential took the relaxation's first steps, and DFT finished it. No distortion of lower symmetry was looked for, except any that an order of spins or orbitals brings, so the crystal may be unstable against one.", "The values with spin–orbit coupling rest on a further run, with no atom moved. All the others leave it out.", "The hull is built from a list of measured and predicted phases of these elements, in the same method. Most of those were relaxed by a learned potential and then loosely by DFT, which in a few left the potential's cell as it was.", "In our tests the cohesive energies of 22 transition metals missed by 0.4 eV per atom on average, and a compound carries its elements' errors in proportion.", "A label such as Ti1 counts that element's sites, in the structure's order.", "Our list of phases has no other structure of this formula, so none was compared.", "The gap in r²SCAN is typically 20 to 30% too narrow, by our tests."], "values": {"formation_energy_eV_per_atom": -2.693, "energy_above_hull_meV_per_atom": 0, "cohesive_energy_eV_per_atom": 5.85, "band_gap_eV": 2.9, "gap_is_direct": false, "least_direct_gap_eV": 2.92, "density_g_per_cm3": 3.21, "volume_Å3_per_atom": 12.99, "magnetic_order": "none", "formation_energy_with_spin_orbit_eV_per_atom": -2.692, "band_gap_with_spin_orbit_eV": 2.9, "least_direct_gap_with_spin_orbit_eV": 2.91, "dimensions_of_bonding": 3, "is_polar": false, "nearest_neighbours_Å": {"P–O": 1.53, "Ti–O": 1.87, "Sn–O": 2.53}, "neighbours": {"Ti1 and Ti2": "6 O at 1.87 to 2.02 Å [TiO₆ octahedron, angles 81 to 96°]", "Sn": "6 O at 2.53 Å", "P": "4 O (2 at 1.53 and 2 at 1.54 Å)", "O1": "1 P at 1.54 Å, 1 Ti at 2.02 Å (P–O–Ti 142°) and 1 Sn at 2.53 Å", "O2, O3 and O4": "1 P at 1.53 to 1.54 Å and 1 Ti at 1.87 to 1.98 Å (P–O–Ti 143 to 153°)"}, "shortest_distances_of_other_pairs_Å": {"Ti–Sn": 3.36}, "lowest_mixture_of_other_formulas": [{"formula": "Ti2O(PO4)2", "space_group": "C2/m", "share_of_atoms": 0.495, "formation_energy_eV_per_atom": -2.845, "structure_is_by_analogy": true}, {"formula": "TiP2O7", "space_group": "P2_1/c", "share_of_atoms": 0.381, "formation_energy_eV_per_atom": -2.691, "structure_is_by_analogy": true}, {"formula": "Sn3(PO4)2", "space_group": "P2_1/c", "share_of_atoms": 0.124, "formation_energy_eV_per_atom": -1.993, "structure_is_from": "the Materials Project"}], "energy_above_that_mixture_meV_per_atom": -12}, "structure": {"cell": {"a": 8.359, "c": 22.544}, "sites": [["Ti", "6c", 0, 0, 0.1492], ["Ti", "6c", 0, 0, 0.3555], ["Sn", "3a", 0, 0, 0], ["P", "18f", 0.0037, 0.2856, 0.7479], ["O", "18f", 0.0102, 0.1855, 0.09], ["O", "18f", 0.0118, 0.8172, 0.194], ["O", "18f", 0.0684, 0.2169, 0.4013], ["O", "18f", 0.0729, 0.2158, 0.697]], "relaxed_in": "r²SCAN", "before_relaxation": {"source": "a guess, made by putting other elements into another crystal's structure, and relaxing or resizing it with learned potentials", "space_group": "R-3", "cell": {"a": 8.39, "c": 22.526}, "sites": [["Ti", "6c", 0, 0, 0.1495], ["Ti", "6c", 0, 0, 0.3558], ["Sn", "3a", 0, 0, 0], ["P", "18f", 0.0032, 0.2855, 0.748], ["O", "18f", 0.0079, 0.1846, 0.09], ["O", "18f", 0.0122, 0.8181, 0.1941], ["O", "18f", 0.0665, 0.2157, 0.4019], ["O", "18f", 0.0699, 0.215, 0.6966]]}}, "notes_on_the_results": {"notes": ["Through its 6 O, Ti1 shares a face with 1 Sn, and corners with 6 P. Through its 6 O, Ti2 shares corners with 6 P. Through its 6 O, Sn shares faces with 2 Ti, and corners with 6 P. Through its 4 O, P shares corners with 4 Ti and 1 Sn.", "The formation energy is relative to ω-Ti (lower in r²SCAN than its usual form), grey Sn, black P (measured enthalpies usually start from red P or else from white P, which lies higher) and O₂ molecules.", "The relaxed crystal is itself among the listed phases, one built by analogy with a form of PbTi₄P₆O₂₄.", "No moments survive from a start with parallel spins.", "The band gap is indirect, from the zone-boundary point k = (0, 0, 1.5) to a point near k = (0.63, −0.47, 0.55). The least direct gap lies at the zone-boundary point k = (0, 0, 1.5). Here k is in the reciprocal axes of the conventional cell."]}, "run_times": {"relaxation_and_ground_state": ["The learned potential PET-MAD, first guess at the structure, which DFT may not use (35 atoms): 14 s on 4 vCPUs (AMD EPYC).", "r²SCAN single point, 2 runs (35 atoms): 9 s (98 k-points) and 10 s (25 k-points, spin-polarised) on 16 vCPUs (AMD EPYC).", "r²SCAN single point (35 atoms, 16 k-points): 10 s on 4 vCPUs (AMD EPYC).", "r²SCAN relaxation (35 atoms, 25 k-points, 5 steps): 9 s on 16 vCPUs (AMD EPYC).", "r²SCAN single point with band energies, 3 runs (35 atoms, 25 k-points): from 9 s (bands at 22 k-points) to 17 s (bands at 44 k-points) on 16 vCPUs (AMD EPYC), summing to 40 s.", "r²SCAN+SOC single point with band energies (35 atoms, 16 k-points, bands at 12 k-points): 25 s on 16 vCPUs (AMD EPYC).", "Together these used 26 vCPU-minutes."]}}